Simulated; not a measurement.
{"formula": "SnO", "space_group": "I4/m", "property": "electric field gradients and quadrupole couplings", "method": {"name": "r²SCAN+rVV10", "program": "dft", "known_error": "In our tests on 74 crystals, 83 quadrupole couplings of various elements lay typically 10% from the measured ones, and within 25% four times in five, though small ones can be far off."}, "notes": ["The gradients are for atoms at rest. Vzz is the tensor's principal value of largest size. A coupling is the size of eQVzz/h, for the isotope's tabulated quadrupole moment Q (Stone, IAEA, INDC(NDS)-0833, 2021).", "Spin–orbit coupling is left out, which can move the gradients at and beside Sn. In our tests it moved some heavy elements' by next to nothing, and Bi's in Bi₂Se₃ by over half.", "The remaining notes are on the crystal's structure and ground state.", "The gap in r²SCAN+rVV10 is typically 20 to 30% too narrow, by our tests."], "caution": "The crystal's structure or ground state is in some doubt; see the notes after the results.", "structure": {"cell": {"a": 10.251, "c": 3.256}, "sites": [["Sn", "8h", 0.0548, 0.2678, 0], ["O", "8h", 0.1217, 0.6287, 0]], "relaxed_in": "r²SCAN+rVV10", "starting_structure": "a calculated one from the Alexandria database"}, "values": {"sites": {"Sn": {"Vzz_1e21_V_per_m2": -19.4, "asymmetry": 0.29}, "O": {"Vzz_1e21_V_per_m2": -7.91, "asymmetry": 0.19, "Vzz_axis": "at right angles to c", "isotope": "17O", "quadrupole_coupling_size_MHz": 4.9, "highest_NQR_line_MHz": 1.46}}}, "ground_state": {"method": "r²SCAN+rVV10", "program": "dft", "energy_above_hull_meV_per_atom": 162, "magnetic_order": "none"}, "notes_on_the_results": {"notes": ["By Löwdin's projections, O's p orbital along the axis of Vzz holds 1.84 electrons, and the two across it 1.60 each on average. These counts move charge from anions to cations, so they compare only between sites with like neighbours, and to about 0.03 electron. In our tests such counts followed large changes of a gradient, but not always those of about 10%.", "The remaining notes are on the crystal's structure and ground state.", "Another structure of this formula, a measured one (COD 1100021) in space group P4/nmm, lies 123 meV per atom below the crystal."]}, "run_times": {"this_property": ["r²SCAN+rVV10 single point with electric field gradients (8 atoms, 324 k-points): 15 s on 4 vCPUs (AMD EPYC).", "r²SCAN+rVV10 single point (8 atoms, 324 k-points): 19 s on 4 vCPUs (AMD EPYC).", "Together these used 2.3 vCPU-minutes."]}}